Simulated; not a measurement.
{"formula": "Mn2AsTe2", "space_group": "R-3m", "property": "Bader charges", "method": {"name": "r²SCAN+rVV10, with Bader's analysis of the density", "program": "our DFT code", "known_error": "In our tests on over 100 crystals, our DFT code's and VASP's mean charges of an element differed by 0.01 e in the median, and by about 0.3 e at most, in perchlorates, where our DFT code's match a calculation with all the electrons."}, "notes": ["A Bader charge is not an oxidation state: in a salt it's usually smaller, and in an alloy it also counts how the atoms share the space.", "Our own script averages the atoms' charges, and gives any maximum of the density on a bond between two like atoms of a non-metal or metalloid to those atoms.", "Electrons between the atoms, as in an electride, count as an atom's unless the density has a maximum there.", "The values leave out spin–orbit coupling.", "The remaining notes are on the crystal's structure and ground state.", "r²SCAN+rVV10 can give a metal moments that are too large, or that the real one lacks, and can choose the wrong order.", "r²SCAN's large moments on Mn made several metals' volumes over 5% too large in our tests."], "values": {"mean_charges_e": {"Mn": 0.91, "As": -0.93, "Te": -0.44}, "mean_basin_volumes_Å3": {"Mn": 12.2, "As": 23.9, "Te": 33.1}}, "structure": {"cell": {"a": 3.801, "c": 27.44}, "sites": [["Mn", "6c", 0, 0, 0.3863], ["As", "3a", 0, 0, 0], ["Te", "6c", 0, 0, 0.2228]], "relaxed_in": "r²SCAN+rVV10", "starting_structure": "a calculated one from the Alexandria database"}, "ground_state": {"method": "r²SCAN+rVV10", "program": "our DFT code", "energy_above_hull_meV_per_atom": 68, "magnetic_order": "ferromagnetic"}, "run_times": {"this_property": ["Our DFT code, r²SCAN+rVV10 single point with Bader charges (5 atoms, 784 k-points, spin-polarised): 62 s on 4 vCPUs (Intel Xeon)."]}}